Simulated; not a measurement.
{"formula": "NaYB12", "space_group": "Fm-3m", "property": "electric field gradients and quadrupole couplings", "method": {"name": "r²SCAN", "program": "dft", "known_error": "In our tests on 74 crystals, 83 quadrupole couplings of various elements lay typically 10% from the measured ones, and within 25% four times in five, though small ones can be far off."}, "notes": ["The gradients are for atoms at rest. Vzz is the tensor's principal value of largest size. A coupling is the size of eQVzz/h, for the isotope's tabulated quadrupole moment Q (Stone, IAEA, INDC(NDS)-0833, 2021)."], "caution": "The crystal's structure or ground state is in some doubt; see the notes after the results.", "structure": {"cell": {"a": 8.238}, "sites": [["Na", "4a", 0, 0, 0], ["Y", "4b", 0.5, 0.5, 0.5], ["B", "48g", 0.1007, 0.25, 0.25]], "relaxed_in": "r²SCAN", "starting_structure": "a guess, made by putting other elements into another crystal's structure, and relaxing or resizing it with learned potentials"}, "values": {"sites": {"Na": {"Vzz_1e21_V_per_m2": 0.0}, "Y": {"Vzz_1e21_V_per_m2": 0.0}, "B": {"Vzz_1e21_V_per_m2": -1.3, "asymmetry": 0.29, "Vzz_axis": "along ⟨100⟩ (towards a neighbouring B)", "isotope": "11B", "quadrupole_coupling_size_MHz": 1.28, "highest_NQR_line_MHz": 0.648}}}, "ground_state": {"method": "r²SCAN", "program": "dft", "energy_above_hull_meV_per_atom": 0, "magnetic_order": "none"}, "notes_on_the_results": {"notes": ["By Löwdin's projections, B's p orbital along the axis of Vzz holds 0.94 electrons, and the two across it 0.78 each on average. These counts move charge from anions to cations, so they compare only between sites with like neighbours, and to about 0.03 electron. In our tests an imbalance of under 0.2 electron followed the gradient poorly.", "The remaining notes are on the crystal's structure and ground state.", "Learned potentials relaxed some other structures of this formula and put them higher, and DFT didn't calculate them, so one may still be lower.", "The ground state's bands, in r²SCAN, touch or overlap only slightly, and that functional can close a real gap."]}, "run_times": {"this_property": ["r²SCAN single point with electric field gradients, 2 runs (14 atoms): 4 s (11×11×11 k-mesh) and 4 s (9×9×9 k-mesh) on 4 vCPUs (AMD EPYC).", "r²SCAN single point (14 atoms, 9×9×9 k-mesh): 4 s on 4 vCPUs (AMD EPYC).", "Together these used 48 vCPU-seconds."]}}